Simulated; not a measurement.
{"formula": "Pb3Zr2TiO9", "space_group": "Cm", "property": "orbital make-up of the electronic states", "method": {"name": "r²SCAN, with Löwdin's projections of the states", "program": "our DFT code", "known_error": "In our tests on 61 crystals, our DFT code and VASP agreed within 0.05 eV on a centre and 1 point on a share nine times in ten, but another choice of orbitals often changes a share by 10 to 60% of itself, and typically moves a centre by 0.1 eV, or by 0.3 for an early metal's d and 0.7 for a metal's p."}, "notes": ["Our DFT code projects the states on free atoms' orbitals, made orthogonal by Löwdin's method, and our own script averages over energy, so counts and shares are approximate.", "A shell's centre is the mean energy of the middle 80% of its filled states, over all its element's atoms, and its marks are the means around their 10% and 90% points. Its count includes its share of the bonds, so a formally empty shell has one too.", "What a shell has below the lowest energy that is counted, as in the 2s bands of N, O and F, is left out, so its count can be short.", "Energies are from the valence-band top, and states are counted down to −12 eV, or −17 for Pb 6s. A shell may have gaps between its marks, so its centre is a mean and needn't be a level. Weight in a distant band can pull a mark far out, and the centre too.", "The shares of the highest filled and the lowest empty state are means over any states that are degenerate with them. Those within 0.3 eV can differ, since a flatter band nearby can outweigh that state.", "The rest of the states lies in shells that aren't named, such as most elements' outer s, or in no orbital, as between the atoms. Most metals' empty p shells aren't projected on, so their neighbours' counts and shares take in part of that weight.", "These states are calculated without spin–orbit coupling, which would split Pb 6p.", "The remaining notes are on the crystal's structure and ground state.", "In a wide-gap oxide of Ti, V, Nb, Ta, Mo or W, the gap in r²SCAN is typically 0 to 15% below the measured edge of absorption, by our tests.", "With spin–orbit coupling a gap in r²SCAN is usually too narrow, so it needn't be nearer the real one than the gap without."], "structure": {"cell": {"a": 5.765, "b": 17.286, "c": 4.225, "beta": 90.87}, "sites": [["Pb", "2a", 0, 0, 0], ["Pb", "4b", -0.0113, 0.3424, -0.0102], ["Zr", "4b", 0.0229, 0.166, 0.4331], ["Ti", "2a", 0.5265, 0, 0.453], ["O", "2a", 0.5393, 0, 0.8726], ["O", "4b", 0.0571, 0.1599, 0.9064], ["O", "4b", 0.2774, 0.4212, 0.3702], ["O", "4b", 0.3041, 0.2434, 0.3782], ["O", "4b", 0.299, 0.0799, 0.3712]], "relaxed_in": "r²SCAN", "starting_structure": "a calculated one from the Materials Project"}, "values": {"filled_shells": {"Pb 6s": {"electrons_per_atom": 1.8, "centre_eV": -5.54, "lower_mark_eV": -7.2, "upper_mark_eV": -0.8}, "Pb 6p": {"electrons_per_atom": 0.9, "centre_eV": -3.01, "lower_mark_eV": -4.4, "upper_mark_eV": -1.1}, "Zr 4d": {"electrons_per_atom": 1.8, "centre_eV": -3.36, "lower_mark_eV": -5.4, "upper_mark_eV": -1.6}, "Ti 3d": {"electrons_per_atom": 2.0, "centre_eV": -3.18, "lower_mark_eV": -4.8, "upper_mark_eV": -1.6}, "O 2p": {"electrons_per_atom": 4.9, "centre_eV": -2.32, "lower_mark_eV": -4.3, "upper_mark_eV": -0.8}}, "shares_within_0.3_eV_of_the_valence_band_top_percent": {"O 2p": 70, "Pb 6s": 22, "Pb 6p": 5, "Ti 3d": 1, "Zr 4d": 1, "the rest": 2}, "shares_within_0.3_eV_of_the_conduction_band_bottom_percent": {"Ti 3d": 68, "Zr 4d": 13, "Pb 6p": 10, "O 2p": 6, "the rest": 2}, "shares_of_the_highest_filled_state_percent": {"O 2p": 71, "Pb 6s": 23, "Pb 6p": 4, "the rest": 1}, "shares_of_the_lowest_empty_state_percent": {"Ti 3d": 67, "Zr 4d": 20, "Pb 6p": 8, "O 2p": 4, "the rest": 1}}, "ground_state": {"method": "r²SCAN", "program": "our DFT code", "energy_above_hull_meV_per_atom": 27, "magnetic_order": "none"}, "run_times": {"this_property": ["Our DFT code, r²SCAN single point with density of states (15 atoms, 150 k-points, 1,300-point k-mesh for the density of states): 64 s on 16 vCPUs (AMD EPYC)."]}}